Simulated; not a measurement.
{"formula": "Cu2ZnSiTe3S", "space_group": "Cm", "property": "a calculation that gave no result", "of": {"calculation": "a switching path"}, "method": {"name": "a switching path, for the crystal as relaxed in r²SCAN", "program": "The DFT code for the ground state"}, "notes": ["The remaining notes are on the crystal's structure and ground state.", "r²SCAN puts Cu's and Ag's filled d levels too high, so such a compound's gap is typically 0.6 to 1.1 eV too narrow, and can close."], "structure": {"cell": {"a": 8.15, "b": 8.236, "c": 7.008, "beta": 124.71}, "sites": [["Cu", "4b", 0, 0.2234, 0], ["Zn", "2a", 0.4683, 0, 0.4627], ["Si", "2a", 0.0046, 0, 0.4626], ["Te", "2a", 0.6222, 0, 0.2084], ["Te", "4b", 0.12, 0.2422, 0.7334], ["S", "2a", 0.1074, 0, 0.2331]], "relaxed_in": "r²SCAN", "starting_structure": "a calculated one from the Open Quantum Materials Database"}, "ground_state": {"method": "r²SCAN", "program": "dft", "energy_above_hull_meV_per_atom": 48, "magnetic_order": "none"}, "notes_on_the_results": {"notes": ["The polarisation would be the change from a reference, a non-polar structure halfway to the reversed crystal, and each one that DFT was given couldn't be relaxed, or changed too far as it relaxed. The search found only far references, which take a large shear, or a shift of over 1.2 Å for some atom or 0.56 Å as a root mean square. A real crystal may well not switch by so long a route. Of four far references that were found, DFT was given only the one that a learned potential, PET-OMat, chose after relaxing each itself. No value here is the potential's."]}, "run_times": {"this_calculation": ["The learned potential PET-OMat, screening of polarisation-switching paths (8 atoms, 4 paths): 16 s on 4 vCPUs (AMD EPYC).", "r²SCAN relaxation, 3 runs (8 atoms): from 24 s (210 k-points, 7 steps) to 43 s (100 k-points, 20 steps) on 16 vCPUs (AMD EPYC), summing to 1.7 min.", "r²SCAN single point (8 atoms, 539 k-points): 18 s on 16 vCPUs (AMD EPYC).", "Together these used 33 vCPU-minutes."]}}